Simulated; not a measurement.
{"formula": "RbYS2", "space_group": "R-3m", "property": "point defect", "of": {"defect": "Cl on S's site"}, "method": {"name": "r²SCAN+rVV10 supercell at one k-point, searched from several starting structures in PBEsol, corrected for its size, and set against HSE06's band edges", "program": "VASP 6.6.1, with our DFT code for the band edges and the permittivity, and pydefect 0.10.1 for the correction"}, "notes": ["Charges from +1 to −1 were calculated, in a supercell of 48 atoms whose images lie 11.4 Å apart. There, at one mean-value k-point, away from Γ, VASP relaxed ten defect structures with PBEsol, and then, with r²SCAN+rVV10, the best at each charge that the defect held. A relaxation stops, often at its first step in the second functional, once it is predicted to gain under 4 meV more in the first or 8 meV in the second, and that gain is counted. One that runs out of steps may have up to 50 meV left. The size correction (after Kumagai and Oba) uses a static permittivity of 7.2 to 12.4 by axis.", "The remaining notes are on the crystal's structure and ground state.", "The gap in r²SCAN+rVV10 is typically 20 to 30% too narrow, by our tests."], "caution": "Some of these results are doubtful; see the notes after them.", "values": {"host_band_gap_eV": 3.27, "stable_charges": [1, 0], "transition_levels": [{"charges": "+1/0", "above_valence_band_eV": 3.2, "below_conduction_band_eV": 0.07, "kind": "shallow donor"}], "formation_energy_with_fermi_level_at_valence_band_top_eV": {"+1": -2.03, "0": 1.17}, "formation_energy_with_fermi_level_in_mid_gap_eV": -0.4, "growth_for_these_energies": {"favours_the_defect": "most", "chemical_potentials_from_elements_at_0_K_eV": {"Cl": -3.8, "S": -3.35}, "in_equilibrium_with": ["solid RbCl from the Materials Project", "solid YS from the Materials Project"]}}, "structure": {"cell": {"a": 4.046, "c": 22.828}, "sites": [["Rb", "3a", 0, 0, 0], ["Y", "3b", 0, 0, 0.5], ["S", "6c", 0, 0, 0.2313]], "relaxed_in": "r²SCAN+rVV10", "starting_structure": "a measured one from the Crystallography Open Database"}, "ground_state": {"method": "r²SCAN+rVV10", "program": "our DFT code", "energy_above_hull_meV_per_atom": 0, "magnetic_order": "none"}, "notes_on_the_results": {"notes": ["Aligned by the mean electrostatic potential, HSE06's valence-band top lies 0.37 eV below r²SCAN+rVV10's, and its conduction-band bottom 0.24 eV above r²SCAN+rVV10's, whose gap is 2.66 eV with the supercell's settings. Unless it is said below, a deep level stays put while those edges move, so its depth changes by that edge's shift.", "The level (+1/0) is shallow: no deeper state of its electron was found by a search that began in PBEsol, and a hydrogen-like model with a calculated band mass of 0.54 free-electron masses binds it by roughly 0.069 eV.", "At a charge of +1, it has 3 Y at 2.92 Å and 3 Rb at 3.35 Å, where S had 3 Y at 2.76 Å and 3 Rb at 3.30 Å.", "At a charge of −1 the extra electrons spread widely from each of the search's usual starting structures that settled in PBEsol, whose conduction band lies too low. So four distorted starting structures were relaxed again at a k-point where that band lies 0.25 eV higher. None gave a settled structure with those electrons localised in the gap. A DX centre isn't ruled out.", "Cl₂ is taken as no richer than at 1000 K and 1 bar, and all else is at 0 K. With the Fermi level less than 2.03 eV above the valence-band top its energy is below zero, so it would form until it had pushed the Fermi level back.", "Only the nearest neighbours are listed, so longer bonds may be left out. HSE06 often makes so wide a gap too narrow, by a few tenths of an eV or, in the widest, by over 2 eV, so levels may lie further from one edge or both than is given, and one just inside the true gap may be missed. The edges' error also passes into the formation energies of charged states, and of those with a shallow or localised carrier."], "on_the_method": {"known_error": "Twenty donors' levels were 0.15 eV from measured ones on average, but the seven deeper than 0.1 eV were 0.4 off and the worst 1.4; formation energies were 0.5 eV off for Schottky and Frenkel pairs, nearly all in halides, and a like calculation of neutral oxygen vacancies was 0.8 eV off."}}, "run_times": {"this_property": ["Our DFT code, r²SCAN single point, 2 runs (4 atoms): 4 s (100 k-points) and 6 s (392 k-points) on 4 vCPUs (AMD EPYC).", "Our DFT code, r²SCAN single point with band energies, 2 runs (4 atoms, 100 k-points): 4 s (bands at 8 k-points) and 6 s (bands at 68 k-points) on 4 vCPUs (AMD EPYC).", "Our DFT code, HSE06 single point (4 atoms, 100 k-points): 10 s on 16 vCPUs (AMD EPYC).", "Our DFT code, r²SCAN single point with band energies (4 atoms, 196 k-points, bands at 4 k-points): 5 s on 4 vCPUs (AMD EPYC).", "Our DFT code, r²SCAN DFPT Γ-point phonons, permittivity and Born charges with their ground state (4 atoms, 100 k-points, further k-points of its own for the field's response): 23 s on 4 vCPUs (AMD EPYC).", "pydefect, finite-size charge corrections, 9 runs: 2 s each on 4 vCPUs (AMD EPYC), summing to 18 s.", "Its runs, timed or not, include those on the perfect crystal, and any on an element, but not those behind its hull of competing phases."]}}